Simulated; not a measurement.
{"formula": "KGdP4O12", "space_group": "P2_1", "property": "electric field gradients and quadrupole couplings", "method": {"name": "r²SCAN", "program": "dft", "known_error": "In our tests on 74 crystals, none a known magnet or with a U, 83 quadrupole couplings lay typically 10% from the measured ones, but small ones can be far off, and in four salts with nearly degenerate d orbitals Fe's Mössbauer splittings were mostly 1.6 to 3 times too large."}, "notes": ["The gradients are for atoms at rest. Vzz is the tensor's principal value of largest size. A coupling is the size of eQVzz/h, for the isotope's tabulated quadrupole moment Q (Stone, IAEA, INDC(NDS)-0833, 2021). A site's number counts its element's sites in the structure's order.", "Spin–orbit coupling is left out, which can move the gradients at and beside Gd. In our tests it moved some heavy elements' by next to nothing, and Bi's in Bi₂Se₃ by over half.", "The gradient at Gd is less sure than the known error says: in our tests on three metals, Gd's was 0.4 to 1.6 times the measured one.", "The gradients are those of the magnetic state, whose order, uneven filling of the orbitals or slight distortion can give a site a gradient or an asymmetry that the structure's symmetry forbids. Where it makes a site's atoms differ, the largest is given. An NQR line leaves out the hyperfine field of that order, which would split it.", "The remaining notes are on the crystal's structure and ground state.", "The gap in r²SCAN is typically 20 to 30% too narrow, by our tests.", "r²SCAN can choose the wrong magnetic order, or give one to a crystal that really has none."], "caution": "The crystal's structure or ground state is in some doubt; see the notes after the results.", "structure": {"cell": {"a": 7.262, "b": 8.377, "c": 7.925, "beta": 91.75}, "sites": [["K", "2a", 0.2321, -0.0005, 0.28], ["Gd", "2a", 0.2637, 0.3146, 0.7572], ["P", "2a", 0.0644, 0.9388, 0.9033], ["P", "2a", 0.1174, 0.5673, 0.3995], ["P", "2a", 0.4, 0.7332, 0.9003], ["P", "2a", 0.4989, 0.4642, 0.3803], ["O", "2a", 0.0299, 0.7219, 0.3519], ["O", "2a", 0.038, 0.4286, 0.278], ["O", "2a", 0.0714, 0.41, 0.9628], ["O", "2a", 0.1101, 0.5106, 0.5768], ["O", "2a", 0.1818, 0.0831, 0.9272], ["O", "2a", 0.188, 0.7823, 0.8847], ["O", "2a", 0.3261, 0.5774, 0.3431], ["O", "2a", 0.3325, 0.0656, 0.6141], ["O", "2a", 0.4147, 0.5715, 0.8252], ["O", "2a", 0.4669, 0.3634, 0.5316], ["O", "2a", 0.4701, 0.7625, 0.0763], ["O", "2a", 0.4908, 0.3575, 0.2141]], "relaxed_in": "r²SCAN", "starting_structure": "a calculated one from the Materials Project"}, "values": {"sites": {"K": {"Vzz_1e21_V_per_m2": 2.38, "asymmetry": 0.73, "Vzz_axis": "at 78° to its shortest bond (to O)", "isotope": "39K", "quadrupole_coupling_size_MHz": 3.47, "highest_NQR_line_MHz": 1.88}, "Gd": {"Vzz_1e21_V_per_m2": 4.72, "asymmetry": 0.73, "isotope": "155Gd", "quadrupole_coupling_size_MHz": 145, "highest_NQR_line_MHz": 78.6}, "P1": {"Vzz_1e21_V_per_m2": -6.73, "asymmetry": 0.49}, "P2": {"Vzz_1e21_V_per_m2": -7.67, "asymmetry": 0.58}, "P3": {"Vzz_1e21_V_per_m2": -7.96, "asymmetry": 0.71}, "P4": {"Vzz_1e21_V_per_m2": -7.0, "asymmetry": 0.44}, "O1": {"Vzz_1e21_V_per_m2": 8.36, "asymmetry": 0.21, "isotope": "17O", "quadrupole_coupling_size_MHz": 5.17, "highest_NQR_line_MHz": 1.54}, "O2": {"Vzz_1e21_V_per_m2": 13.2, "asymmetry": 0.48, "isotope": "17O", "quadrupole_coupling_size_MHz": 8.18, "highest_NQR_line_MHz": 2.36}, "O3": {"Vzz_1e21_V_per_m2": 8.97, "asymmetry": 0.24, "isotope": "17O", "quadrupole_coupling_size_MHz": 5.55, "highest_NQR_line_MHz": 1.65}, "O4": {"Vzz_1e21_V_per_m2": 8.6, "asymmetry": 0.19, "isotope": "17O", "quadrupole_coupling_size_MHz": 5.32, "highest_NQR_line_MHz": 1.59}, "O5": {"Vzz_1e21_V_per_m2": 8.55, "asymmetry": 0.42, "isotope": "17O", "quadrupole_coupling_size_MHz": 5.29, "highest_NQR_line_MHz": 1.54}, "O6": {"Vzz_1e21_V_per_m2": 14.0, "asymmetry": 0.28, "isotope": "17O", "quadrupole_coupling_size_MHz": 8.69, "highest_NQR_line_MHz": 2.57}, "O7": {"Vzz_1e21_V_per_m2": 13.5, "asymmetry": 0.37, "isotope": "17O", "quadrupole_coupling_size_MHz": 8.35, "highest_NQR_line_MHz": 2.44}, "O8": {"Vzz_1e21_V_per_m2": 8.48, "asymmetry": 0.26, "isotope": "17O", "quadrupole_coupling_size_MHz": 5.25, "highest_NQR_line_MHz": 1.55}, "O9": {"Vzz_1e21_V_per_m2": 8.9, "asymmetry": 0.22, "isotope": "17O", "quadrupole_coupling_size_MHz": 5.51, "highest_NQR_line_MHz": 1.64}, "O10": {"Vzz_1e21_V_per_m2": 8.44, "asymmetry": 0.15, "isotope": "17O", "quadrupole_coupling_size_MHz": 5.22, "highest_NQR_line_MHz": 1.56}, "O11": {"Vzz_1e21_V_per_m2": 9.0, "asymmetry": 0.24, "isotope": "17O", "quadrupole_coupling_size_MHz": 5.57, "highest_NQR_line_MHz": 1.65}, "O12": {"Vzz_1e21_V_per_m2": 14.6, "asymmetry": 0.3, "isotope": "17O", "quadrupole_coupling_size_MHz": 9.01, "highest_NQR_line_MHz": 2.66}}}, "ground_state": {"method": "r²SCAN", "program": "dft", "energy_above_hull_meV_per_atom": 0, "magnetic_order": "ferromagnetic", "kind_of_order_is_decided_in_this_method": false}, "notes_on_the_results": {"notes": ["The remaining notes are on the crystal's structure and ground state.", "The magnetic order is undecided, since the lowest states are too close to rank with confidence."]}, "run_times": {"this_property": ["r²SCAN single point with electric field gradients (36 atoms, 96 k-points, spin-polarised): 2.5 min on 16 vCPUs (AMD EPYC)."]}}